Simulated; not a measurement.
{"formula": "Sc2Co", "space_group": "I4/mcm", "property": "a calculation that gave no result", "of": "the formation energy and the cohesive energy", "method": {"name": "the RPA on formation and cohesion, starting from the crystal as relaxed in r²SCAN", "program": "VASP 6.6.1", "in_general": "Exact exchange plus correlation in the random-phase approximation (RPA), on r²SCAN's orbitals, for the relaxed crystal, its elements and most free atoms, without vibrations. It takes metals and magnets. In our tests it missed 41 measured formation enthalpies by 0.05 eV per atom on average, and r²SCAN by 0.07. Twelve light insulators' cohesive energies were 0.1 to 0.4 eV per atom below the measurements in Goldzak et al. (2022). VASP gives the exchange and correlation energies. In a second check, our DFT code repeats them for the crystal and most elements, but no free atom. Our own scripts combine and extrapolate runs with several cutoffs, k-meshes, boxes and frozen cores."}, "notes": ["Its times may leave out other runs that it had begun."], "structure": {"cell": {"a": 6.325, "c": 5.623}, "sites": [["Sc", "8h", 0.1797, 0.6797, 0], ["Co", "4a", 0, 0, 0.25]], "relaxed_in": "r²SCAN", "starting_structure": "a measured one from the Crystallography Open Database"}, "notes_on_the_results": {"notes": ["Started afresh, as the RPA's runs are, r²SCAN didn't reach the state that it was relaxed in. It changed one Co atom's moment from 0.9 to 0.0 μB."]}, "run_times": {"this_calculation": ["Choice of k-meshes: 1 s on 4 vCPUs (AMD EPYC).", "VASP, r²SCAN ground state, 2 runs (12 atoms, spin-polarised): 2.8 min (2×2×2 k-mesh) and 1.9 h (12×12×12 k-mesh) on 16 vCPUs.", "Together these used 31 vCPU-hours."]}}